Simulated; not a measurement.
{"formula": "BaPd3Ge2", "space_group": "P6/mmm", "property": "band gap", "method": {"name": "HSE06, without phonons or spin–orbit coupling", "program": "dft", "known_error": "In our tests HSE06 closed several narrow gaps, of up to 0.3 eV, and an optical one of 0.75 eV. A zero can also be false where the real crystal has a lower symmetry."}, "structure": {"cell": {"a": 6.072, "c": 3.727}, "sites": [["Ba", "1a", 0, 0, 0], ["Pd", "3g", 0.5, 0, 0.5], ["Ge", "2c", "1/3", "2/3", 0]], "relaxed_in": "r²SCAN", "starting_structure": "a calculated one from the Alexandria database"}, "values": {"band_gap_eV": 0.0}, "ground_state": {"method": "r²SCAN", "program": "dft", "energy_above_hull_meV_per_atom": 74, "band_gap_eV": 0.0, "magnetic_order": "none"}, "notes_on_the_results": {"notes": ["The remaining notes are on the crystal's structure and ground state.", "Another structure of this formula, one from Alexandria in space group C2/m, lies 25 meV per atom below the crystal."]}, "run_times": {"this_property": ["HSE06 single point with band energies (6 atoms, 175 k-points, bands at 8 k-points): 19 s on 16 vCPUs (AMD EPYC)."]}}